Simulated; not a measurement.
{"formula": "RbNiCrF6", "space_group": "P312", "property": "relaxed structure and formation energy", "method": {"name": "r²SCAN+U (U = 2.4 eV on Ni and 1 eV on Cr)", "program": "dft", "known_error": "On oxides and halides with a U in our tests, it missed measured formation enthalpies by 0.03 eV per atom and volumes by 1% on average. Its competing phases and elements may have used any of our builds. Put on one zero, their energies agreed within 0.13 meV per atom in nine of ten, but about one magnetic run in fifty ended in another state."}, "notes": ["A learned potential took the relaxation's first steps, and DFT finished it. No distortion of lower symmetry was looked for, except any that an order of spins or orbitals brings, so the crystal may be unstable against one.", "The hull is built from a list of measured and predicted phases of these elements, in the same method. Most of those were relaxed by a learned potential and then loosely by DFT, which in a few left the potential's cell as it was.", "The energies of the metals with a U, and of O₂, F₂ and Cl₂, each have a shift that is fitted to measured formation enthalpies.", "In our tests on fluorides of Cr and Co, the method favoured the metal's higher valence by about 0.2 eV per metal atom, which bears on the energy above the hull.", "The formation energy is relative to bcc Rb, Ni's fitted energy, Cr's fitted energy and F₂'s fitted energy.", "In our tests on five chlorides and bromides, the gap in r²SCAN with a U was up to 1.5 eV too narrow. We have tested no fluoride, whose gap may be several eV too narrow.", "r²SCAN+U can choose the wrong magnetic order, or give one to a crystal that really has none."], "caution": "Some of these results are doubtful; see the notes after them.", "values": {"formation_energy_eV_per_atom": -2.833, "energy_above_hull_meV_per_atom": 17, "band_gap_eV": 4.1, "gap_is_direct": true, "least_direct_gap_eV": 4.1, "density_g_per_cm3": 3.54, "volume_Å3_per_atom": 16.15, "magnetic_order": "ferrimagnetic", "kind_of_order_is_decided_in_this_method": false, "net_moment_μB_per_formula_unit": 1.0, "dimensions_of_bonding": 3, "is_polar": false, "nearest_neighbours_Å": {"Cr–F": 1.92, "Ni–F": 2.02, "Rb–F": 2.79}, "neighbours": {"Rb": "6 F at 2.79 Å", "Ni": "6 F at 2.02 Å [NiF₆ octahedron, angles 78 to 95°]", "Cr": "6 F at 1.92 Å [CrF₆ octahedron, angles 82 to 94°]", "F": "1 Cr at 1.92 Å, 1 Ni at 2.02 Å (Cr–F–Ni 100°) and 1 Rb at 2.79 Å"}, "shortest_distances_of_other_pairs_Å": {"Ni–Cr": 3.02}, "lowest_mixture_of_other_formulas": [{"formula": "NiF2", "space_group": "P4_2/mnm", "share_of_atoms": 0.333, "formation_energy_eV_per_atom": -2.309, "structure_is_from": "the Materials Project"}, {"formula": "Rb2Cr5F17", "space_group": "Cmcm", "share_of_atoms": 0.333, "formation_energy_eV_per_atom": -3.085}, {"formula": "Rb2CrF5", "space_group": "Pnma", "share_of_atoms": 0.333, "formation_energy_eV_per_atom": -3.13, "structure_is_from": "the Materials Project"}], "energy_above_that_mixture_meV_per_atom": 9}, "structure": {"cell": {"a": 5.225, "c": 6.148}, "sites": [["Rb", "1a", 0, 0, 0], ["Ni", "1d", "1/3", "2/3", 0.5], ["Cr", "1f", "2/3", "1/3", 0.5], ["F", "6l", 0.3782, 0.0137, 0.3258]], "relaxed_in": "r²SCAN+U (U = 2.4 eV on Ni and 1 eV on Cr)", "before_relaxation": {"source": "a calculated one from the Alexandria database", "space_group": "P312", "cell": {"a": 5.329, "c": 6.117}, "sites": [["Rb", "1a", 0, 0, 0], ["Ni", "1d", "1/3", "2/3", 0.5], ["Cr", "1f", "2/3", "1/3", 0.5], ["F", "6l", 0.3801, 0.0118, 0.3225]]}}, "notes_on_the_results": {"notes": ["The lowest orders that were compared lie within 1 meV per magnetic atom of each other, so in this method the crystal would order only below about 10 K, if at all, unless other pairs of spins couple more strongly.", "Through its 6 F, Ni shares edges with 3 Cr. Through its 6 F, Cr shares edges with 3 Ni. That count leaves out Rb.", "The crystal lies 17 meV per atom above another structure of this formula, one from the Materials Project in space group Imma. That structure has a formation energy of −2.850 eV per atom and 14.9 Å³ per atom, and is listed with 18 atoms in its primitive cell. On its own mesh of k-points, that structure's gap is 3.3 eV in r²SCAN+U (a full calculation may find another magnetic order, and a gap that differs by about 1 eV).", "The magnetic order is undecided, since the lowest states are too close to rank with confidence.", "Occupations of the d shells' natural orbitals, out of 1 for each spin, with U = 1 eV on Cr and 2.4 eV on Ni: Ni, majority 1.00 × 5 and minority 1.00 × 3, 0.10 × 2; Cr, majority 0.97 × 3, 0.24 × 2 and minority 0.20 × 2, 0.09 × 2, 0.08.", "The band gap is direct, at a point near k = (0.33, 0.33, 0.34). Both edges of the gap belong to the majority spin. Here k is in the reciprocal axes of the conventional cell."]}, "run_times": {"relaxation_and_ground_state": ["The learned potential PET-OMat, first guess at the structure, which DFT may not use (9 atoms): 6 s on 4 vCPUs (Intel Xeon).", "r²SCAN+U single point, 13 runs (spin-polarised): from 14 s (9 atoms, 81 k-points, light settings) to 41 s (18 atoms, 48 k-points, light settings) on 4 vCPUs (Intel Xeon), summing to 5.6 min.", "r²SCAN+U single point (18 atoms, 147 k-points, spin-polarised): 14 s on 16 vCPUs (Intel Xeon).", "r²SCAN+U relaxation (9 atoms, 81 k-points, spin-polarised, 5 steps): 32 s on 4 vCPUs (Intel Xeon).", "r²SCAN+U single point (9 atoms, 81 k-points, light settings): 29 s on 4 vCPUs (Intel Xeon).", "r²SCAN+U single point with band energies (9 atoms, 294 k-points, bands at 68 k-points, spin-polarised): 19 s on 16 vCPUs (Intel Xeon).", "r²SCAN+U single point with band energies, 2 runs (9 atoms, 294 k-points, spin-polarised): 17 s (bands at 27 k-points) and 50 s (bands at 21 k-points) on 4 vCPUs.", "Together these used 40 vCPU-minutes."]}}